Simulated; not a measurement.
{"formula": "Mg2ZnN2", "space_group": "I4/mmm", "property": "doping limits", "method": {"name": "r²SCAN supercells of the charged native defects, at one k-point, corrected for their size, and set against HSE06's band edges", "program": "VASP 6.6.1, with our DFT code for the band edges and the permittivity, and pydefect 0.10.1 for the correction", "known_error": "Where two crystals' limits differed by 0.75 eV or more, the one with the lower value had reached the higher measured carrier density in 26 of 26 p-type pairs, mostly against three oxides, and 36 of 47 n-type ones, and in wide gaps the limits can be too hopeful by 0.7 eV or more."}, "notes": ["The limits are from vacancies of Mg, Zn and N; interstitial Mg, Zn and N; the antisites N on Mg, N on Zn, Mg on N and Zn on N. Net charges are in brackets, with any spin. With its electrons paired, each is taken at its usual charges, or, if it has none, at growing charges of both signs, up to one that is too great for it, and beyond 4 only as far as its ions' full charges lead. Unpaired electrons are tried where one of those states has a level for them. A listed state needn't be the defect's stable one anywhere in the gap, and at a high charge may include carriers that the host traps beside it. The supercell has 65 atoms, and its images lie 10.0 Å apart. There, at one mean-value k-point, away from Γ, VASP relaxed 74 defect structures with PBEsol, and then, with r²SCAN, each defect's best at each charge that it held. A relaxation stops, often at its first step in the second functional, once it is predicted to gain under 4 meV more in the first or 8 meV in the second, and that gain is counted. One that runs out of steps may have up to 50 meV left. The size correction (after Kumagai and Oba) uses a static permittivity of 11.7 to 12.7 by axis.", "A limit is the Fermi level at which the first of these native defects costs nothing, and says nothing of whether a dopant dissolves or is shallow."], "caution": "Some of these results are doubtful; see the notes after them.", "values": {"host_band_gap_eV": 1.33, "p_type_limit_above_valence_band_eV": 0.27, "n_type_limit_below_conduction_band_eV": -0.82, "growth_for_these_limits": "the one that needs the least gas"}, "structure": {"cell": {"a": 3.128, "c": 12.132}, "sites": [["Mg", "4e", 0, 0, 0.3277], ["Zn", "2a", 0, 0, 0], ["N", "4e", 0, 0, 0.1504]], "relaxed_in": "r²SCAN", "starting_structure": "a calculated one, made by putting other elements into a structure from the Materials Project or the Crystallography Open Database and relaxing it with the learned potential PET-OMat"}, "ground_state": {"method": "r²SCAN", "program": "our DFT code", "energy_above_hull_meV_per_atom": 62, "magnetic_order": "none"}, "notes_on_the_results": {"notes": ["Aligned by the mean electrostatic potential, HSE06's valence-band top lies 0.57 eV below r²SCAN's, and its conduction-band bottom 0.01 eV above r²SCAN's, whose gap is 0.75 eV with the supercell's settings. The chemical potentials are bounded by the crystal's competing phases, calculated in our DFT code with r²SCAN at 0 K, and by N₂ at 1000 K and 1 bar, with free energies from CODATA and the NIST-JANAF tables. Any lower form of its own formula is ignored. These energies put the crystal 45 meV per atom above its competing phases of other formulas, so it is taken as level with them, which narrows the chemical potentials' range or fixes them.", "p-type limit: 0.27 eV, counted from the valence-band top into the gap. With the Fermi level there, the N vacancy (2+, spin 1/2) costs nothing. By HSE06's edges that is too near the edge to tell whether p-type doping is hindered. This is with chemical potentials, counted from the elements at 0 K, of −1.33 eV for Mg, 0.00 eV for Zn and −0.31 eV for N, in equilibrium with elemental Zn, solid Mg₃N₂ from the Materials Project and solid Mg₅Zn₄N₆ from our own calculations. By these energies the crystal can't form from N₂ at 1000 K and 1 bar (−1.03 eV for N), so the growth that needs the least of that gas is taken, whether or not it is the best. For p-type doping it is usually the worst. The limit depends on how stable solid Mg₅Zn₄N₆ really is, for which only a predicted structure was used.", "In that growth, with the Fermi level at the valence-band top, the formation energies, in the order in which the donors would pin it, are −0.55 eV for the N vacancy (2+, spin 1/2), −0.12 eV for the N vacancy (+), 0.15 eV for N on Zn (3+), 0.82 eV for Zn on N (3+), 1.71 eV for Mg on N (4+, spin 1/2), 2.54 eV for Mg on N (5+), 1.75 eV for Mg on N (3+), 2.66 eV for interstitial N (3+), 1.79 eV for Zn on N (2+, spin 1/2), 2.04 eV for interstitial Zn (2+), 1.04 eV for N on Zn (+), 2.23 eV for interstitial N (2+, spin 1/2), 2.26 eV for interstitial Mg (2+), 2.31 eV for interstitial N (+), 2.79 eV for Zn on N (+, spin 1) and 4.89 eV for N on Mg (+). Where a defect costs more at a greater charge, by these energies it never takes that charge with the Fermi level in the gap. Around the N vacancy (2+, spin 1/2), its nearest Zn (at first 1.82 Å away) moves about 0.05 Å inwards, and its nearest Mg (at first 2.15 Å away) moves about 0.2 Å outwards.", "n-type limit: −0.82 eV, counted from the conduction-band bottom into the gap, and so inside the band. Only with the Fermi level there would interstitial N (3−) cost nothing. This is in the same growth. The limit depends on how stable solid Mg₅Zn₄N₆ really is, for which only a predicted structure was used.", "In that growth, with the Fermi level at the conduction-band bottom, the formation energies, in the order in which the acceptors would pin it, are 2.46 eV for interstitial N (3−), 2.76 eV for the Zn vacancy (2−), 2.86 eV for the Mg vacancy (2−), 2.69 eV for the Zn vacancy (−, spin 1/2), 2.95 eV for interstitial N (−), 3.08 eV for N on Zn (−) and 5.09 eV for N on Mg (−). Where a defect costs more at a greater charge, by these energies it never takes that charge with the Fermi level in the gap. Interstitial N (3−) has 2 Mg at 2.01 Å and 4 Zn at 2.02 Å.", "The N vacancy (3+), N on Mg (3+), N on Mg (2+), Zn on N (5+), Zn on N (4+) and interstitial N (2−) are left out, since each doesn't hold that charge here, and takes electrons from the valence band or from distant atoms. Mg on N (+), the N vacancy (3−), the N vacancy (−), the N vacancy (2−), N on Mg (3−), N on Mg (2−), N on Zn (3−), N on Zn (2−), Mg on N (−) and Zn on N (−) are left out, since each doesn't hold that charge here, and gives electrons to the conduction band or to distant atoms. Whether a defect holds a charge was tested only in PBEsol or r²SCAN, so a state that is left out might be held with the Fermi level between r²SCAN's band edge and HSE06's. The p-type limit lies beyond r²SCAN's own band edge, so such a state could pin the Fermi level sooner. A hole or an electron in a wide orbital that is made of a band's own states is taken to move with that band's edge from r²SCAN to HSE06. The formation energies above include that change, which is 0.01 eV for Zn on N (+, spin 1). Far inside a band, a charge state that wasn't calculated can form first. So may one that the defect doesn't hold at the band's edge. Such a limit can therefore be too hopeful, by up to about 1 eV.", "The remaining notes are on the crystal's structure and ground state.", "The crystal lies 62 meV per atom above another structure of this formula, one from our own calculations in space group I4/mmm too but with its atoms arranged differently.", "At its size, the gap in r²SCAN is typically 20 to 40% too narrow, by our tests, and can be under half the real one."]}, "run_times": {"this_property": ["Our DFT code, r²SCAN single point (5 atoms, 144 k-points): 3 s on 4 vCPUs (Intel Xeon Platinum 8488C).", "Our DFT code, HSE06 single point with band energies (5 atoms, 243 k-points, bands at 2 k-points): 17 s on 16 vCPUs (Intel Xeon).", "Our DFT code, r²SCAN single point with band energies (5 atoms, 486 k-points, bands at 4 k-points): 3 s on 4 vCPUs (Intel Xeon 6975P-C).", "Our DFT code, r²SCAN DFPT Γ-point phonons, permittivity and Born charges with their ground state (5 atoms, 400 k-points, further k-points of its own for the field's response): 14 s on 16 vCPUs (AMD EPYC).", "pydefect, finite-size charge corrections, 98 runs: 1 to 3 s each on 4 vCPUs, summing to 3.4 min.", "Its runs, timed or not, include those on the perfect crystal, and any on an element, but not those behind its hull of competing phases."]}}